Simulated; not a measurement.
{"formula": "FeSi2O6", "space_group": "C2/c", "property": "band gap and magnetic moments under pressure", "method": {"name": "r²SCAN+U+rVV10 (U = 2.5 eV on Fe), from cells of slightly less and more volume with the shape and atoms relaxed, at 0 K", "program": "dft", "known_error": "In our tests of r²SCAN on nine mostly stiff crystals without moments, the gap's dE/d ln V was on average 1.0 eV from the measured one and its dE/dP 7 meV per GPa, though a soft crystal's error per GPa can be many times that, and those tests say nothing of a magnet's slopes."}, "notes": ["Its molecules, chains or layers are only weakly bound to one another, so the modulus, and any slope per GPa, is rough.", "The remaining notes are on the crystal's structure and ground state.", "In our tests on oxides, the gap in r²SCAN with a U missed measured ones by 0.5 eV on average, and was about as often too wide as too narrow.", "r²SCAN+U+rVV10 can choose the wrong magnetic order, or give one to a crystal that really has none."], "caution": "Some of these results are doubtful; see the notes after them.", "values": {"gap_slope_with_pressure_meV_per_GPa": 26.6, "gap_slope_with_log_volume_eV": -1.05, "least_direct_gap_slope_with_log_volume_eV": -0.37, "log_moment_slope_with_log_volume": 0.15, "hydrostatic_bulk_modulus_GPa": 39.5}, "structure": {"cell": {"a": 5.144, "b": 9.06, "c": 18.385, "beta": 94.75}, "sites": [["Fe", "8f", 0.2329, 0.0783, 0.0001], ["Si", "8f", 0.1126, 0.4152, 0.6486], ["Si", "8f", 0.1275, 0.259, 0.148], ["O", "8f", 0.0586, 0.4319, 0.5596], ["O", "8f", 0.0688, 0.0508, 0.5563], ["O", "8f", 0.1474, 0.352, 0.8192], ["O", "8f", 0.15, 0.197, 0.3316], ["O", "8f", 0.1426, 0.2649, 0.0592], ["O", "8f", 0.1765, 0.4223, 0.1814]], "relaxed_in": "r²SCAN+U+rVV10 (U = 2.5 eV on Fe)", "starting_structure": "a calculated one from the Alexandria database"}, "ground_state": {"method": "r²SCAN+U+rVV10", "program": "dft", "energy_above_hull_meV_per_atom": 95, "band_gap_eV": 1.57, "magnetic_order": "antiferromagnetic"}, "notes_on_the_results": {"notes": ["With 2% less and more volume (steps of 0.02 in ln V), and the shape and atoms relaxed, in the same magnetic order, the pressure changes by +0.89 and −0.69 GPa, which is a bulk modulus of 39.5 GPa. Each 1% of volume changes a by 0.16%, b by 0.18% and c by 0.64%, and the angles too.", "The r²SCAN+U+rVV10 gap changes by +23 meV when squeezed and by −19 meV when stretched, so dE/d ln V is −1.05 eV and dE/dP is 26.6 meV per GPa.", "The least direct gap changes by +8 meV when squeezed and by −7 meV when stretched, so its dE/d ln V is −0.37 eV and its dE/dP is 9.4 meV per GPa.", "The integral of the spin density's size, which is 0.46 μB per atom, changes by −0.31% when squeezed and by +0.29% when stretched, so d ln m/d ln V is 0.15.", "A slope of under 1 eV in the volume is within the method's error, so even its sign is unsure.", "The remaining notes are on the crystal's structure and ground state.", "In rougher runs, whose k-points may differ, another magnetic order lies only 1.8 meV per Fe above the one that is given, and has a gap in r²SCAN+U+rVV10 that is about 0.3 eV narrower."]}, "run_times": {"this_property": ["r²SCAN+U+rVV10 relaxation in a fixed cell, 9 runs (36 atoms, 98 k-points, spin-polarised): from 65 s (4 steps) to 6.3 min (6 steps) on 16 vCPUs, summing to 29 min.", "r²SCAN+U+rVV10 single point with band energies, 3 runs (36 atoms, 98 k-points, bands at 32 k-points, spin-polarised): 45 to 90 s each on 16 vCPUs, summing to 3.4 min.", "Together these used 8.7 vCPU-hours."]}}